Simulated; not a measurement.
{"formula": "BaCu2", "space_group": "I4_1/amd", "property": "optical response and colour of a metal", "method": {"name": "r²SCAN", "program": "dft", "known_error": "In our tests on 21 metals, its reflectance near 633 nm missed the measured one by 4 percentage points in the median, but by 19 to 28 in copper, TiN and AuAl₂, and in an earlier test by 38 in VN."}, "notes": ["The spectrum is that of independent particles, without local fields or spin–orbit coupling. The free electrons' damping isn't calculated, but taken as 0.1 eV. The transitions between bands are smeared by 0.1 eV, and their lifetimes, which would smooth peaks and dips, are left out.", "A reflectance is a flat surface's at normal incidence, and the colour is that of its mirror reflection in daylight. They and ε are means over polarisations. The film is free-standing and has that mean ε, and the sunlight is AM1.5G. The sphere is far smaller than the wavelength, and a value for a range is a mean over photon energy.", "r²SCAN puts the filled d bands of Cu too high, so any transitions from them begin too low, in a true metal by some tenths of an eV.", "The lowest plasmon is taken as the first energy at which ε₁ rises through zero with an ε₂ under 2, or under 5 if that zero is sharp. The strongest peak of energy loss can lie far higher."], "values": {"unscreened_plasma_energy_of_free_electrons_eV": 3.37, "least_unscreened_plasma_energy_over_polarisations_eV": 3.17, "polarisation_of_plasmon_and_onset": "along c", "lowest_plasmon_eV": 6.99, "interband_onset_eV": null, "reflectance_percent": {"450 nm": 43, "550 nm": 55, "633 nm": 64, "650 nm": 64}, "permittivity_at_633_nm": {"ε1": -9.0, "ε2": 14}, "interband_ε2": {"0.5 eV": 48, "0.75 eV": 32, "1 eV": 28, "1.25 eV": 22, "1.5 eV": 25, "2 eV": 13, "3 eV": 8.2, "5 eV": 3.2}, "plasmonic_quality_−ε1/ε2_at_633_nm": 0.62, "colour_CIELAB": {"L*": 80, "a*": 2, "b*": 12, "C*": 12}, "sunlight_absorbed_by_an_opaque_piece_percent": 42, "daylight_through_a_10_nm_film_percent": 37, "width_of_hyperbolic_range_eV": 0.0, "absorption_of_a_small_sphere_in_water_um2_per_um3": {"400 to 700 nm": 27, "700 to 1350 nm": 5.6}, "mean_interband_ε2_from_800_to_2500_nm": 29}, "structure": {"origin_choice": 2, "cell": {"a": 4.427, "c": 14.946}, "sites": [["Ba", "4a", 0, 0.75, 0.125], ["Cu", "8e", 0, 0.25, 0.2918]], "relaxed_in": "r²SCAN", "starting_structure": "a calculated one from the Alexandria database"}, "ground_state": {"method": "r²SCAN", "program": "dft", "energy_above_hull_meV_per_atom": 44, "magnetic_order": "none"}, "notes_on_the_results": {"notes": ["The free electrons' plasma energy is 3.37 eV (3.2 across c and 3.7 along c). The plasmon is given for light polarised along c, where the crystal conducts best. With the transitions between bands, the lowest plasmon lies at 6.99 eV, where that polarisation's ε₁ rises through zero and ε₂, with the free electrons' part, is 1.4. By axis, the lowest plasmons are: 7.31 eV (a zero at 0.77 eV is too damped) across c and 6.99 eV along c.", "For light polarised along c, the ε₂ of the transitions between bands is already over 1 at 0.3 eV, the lowest energy that is looked at, so no onset is given. A clear window, in which it stays under 1 just above the plasmon, is looked for only where the plasmon lies under 5 eV.", "At 633 nm, depending on the polarisation, it reflects 62% across c and 67% along c, a contrast of 5 points.", "The absorption of a small sphere of it in water has no strong, clear peak between 0.5 and 5 eV, but rises to 156 μm² per μm³ by 5 eV. The sphere's plasmon needs ε₁ near −3.5 and a small ε₂.", "From 0.77 eV to 1.53 eV, ε₁ is negative for one polarisation and positive for another, and that is the widest of several such stretches. But to count as hyperbolic it has to be larger in size than ε₂ in both, and no such range is 0.05 eV wide. Within that stretch it comes nearest at 1.32 eV, where ε is 6.0 + 23i across c and −10 + 23i along c."]}, "run_times": {"this_property": ["r²SCAN single point with independent-particle optics (6 atoms, 400 k-points, 200-point k-mesh for the optics, 101 bands, k·p interpolation between the k-points): 95 s on 4 vCPUs (Intel Xeon)."]}}